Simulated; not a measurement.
{"formula": "RbHgF3", "space_group": "Pm-3m", "property": "electronic permittivity and Born charges", "method": {"name": "HSE06 perturbation theory, with the ions held, on the structure from r²SCAN", "program": "dft", "known_error": "In our tests of HSE06 on 19 crystals without moments, the electronic permittivity was typically 2% from the measured one, and at worst 35% too low."}, "notes": ["The indices and the reflectance, at normal incidence, hold well below the gap and above the vibrations, and the polarisability is by Clausius and Mossotti's relation.", "Tensors have x along a and y in the plane of a and b, and a Born tensor is that of the atom at its site's listed position, with a row for each direction of the field.", "The structure's stability wasn't tested in HSE06.", "The values leave out spin–orbit coupling.", "The remaining notes are on the crystal's structure and ground state.", "A real form can lie above another if it is made at high pressure or temperature. DFT can also misrank two forms, as r²SCAN puts rutile above anatase, and hcp Co above bcc.", "The gap of a halide in r²SCAN is typically 25 to 35% too narrow, by our tests.", "With spin–orbit coupling a gap in r²SCAN is usually too narrow, so it needn't be nearer the real one than the gap without."], "caution": "Some of these results are doubtful; see the notes after them.", "values": {"electronic_permittivity": 2.52, "refractive_index": 1.59, "principal_refractive_indices": [1.586, 1.586, 1.586], "birefringence": 0.0, "reflectance_below_the_gap": 0.051, "electronic_polarisability_Å3_per_formula_unit": 7.49, "electronic_permittivity_tensor": [[2.52, 0, 0], [0, 2.52, 0], [0, 0, 2.52]], "born_charges_e": [{"site": "Rb", "mean": 1.23}, {"site": "Hg", "mean": 2.66}, {"site": "F", "mean": -1.29, "tensor": [[-2.11, 0, 0], [0, -0.88, 0], [0, 0, -0.88]]}]}, "structure": {"cell": {"a": 4.539}, "sites": [["Rb", "1a", 0, 0, 0], ["Hg", "1b", 0.5, 0.5, 0.5], ["F", "3c", 0, 0.5, 0.5]], "relaxed_in": "r²SCAN", "starting_structure": "a measured one from the Crystallography Open Database"}, "ground_state": {"method": "r²SCAN", "program": "dft", "energy_above_hull_meV_per_atom": 11, "magnetic_order": "none"}, "notes_on_the_results": {"notes": ["Where the gap without exact exchange is narrow or closed, as it is here, HSE06's electronic permittivity can be far off.", "The remaining notes are on the crystal's structure and ground state.", "The crystal lies 11 meV per atom above another structure of this formula, one built by analogy with a form of KCdF₃, in space group Pnma."]}, "run_times": {"this_property": ["HSE06 single point (5 atoms, 32 k-points): 6 s on 16 vCPUs (AMD EPYC).", "HSE06 DFPT permittivity and Born charges with their ground state (5 atoms, 32 k-points, further k-points of its own for the field's response): 14 s on 16 vCPUs (AMD EPYC).", "Together these used 5.3 vCPU-minutes."]}}